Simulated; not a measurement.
{"formula": "Eu2ZnNiO6", "space_group": "P2_1/c", "property": "relaxed structure and formation energy", "method": {"name": "r²SCAN+U (U = 2.4 eV on Ni)", "program": "dft", "known_error": "On oxides and halides with a U in our tests, it missed measured formation enthalpies by 0.03 eV per atom and volumes by 1% on average. Its competing phases and elements may have used any of our builds. Put on one zero, their energies agreed within 0.13 meV per atom in nine of ten, but about one magnetic run in fifty ended in another state."}, "notes": ["A learned potential took the relaxation's first steps, and DFT finished it. No distortion of lower symmetry was looked for, except any that an order of spins or orbitals brings, so the crystal may be unstable against one.", "The hull is built from a list of measured and predicted phases of these elements, in the same method. Most of those were relaxed by a learned potential and then loosely by DFT, which in a few left the potential's cell as it was.", "The energies of the metals with a U, and of O₂, F₂ and Cl₂, each have a shift that is fitted to measured formation enthalpies.", "A label such as O1 counts that element's sites, in the structure's order.", "Our list of phases has no other structure of this formula, so none was compared.", "r²SCAN puts Eu's filled 4f levels too high, which narrows the gap of a compound of divalent Eu or closes it, and its volume can be 5% too small. It also binds trivalent Eu too weakly, by about 0.6 eV for each Eu atom beyond its usual error, in our test against measurement.", "Beside the open 4f shell of trivalent Ce, Eu or Yb, the gap in r²SCAN+U usually opens at the 4f levels, and was 4 to 8 times too narrow in our tests on five oxides.", "r²SCAN+U can choose the wrong magnetic order, or give one to a crystal that really has none."], "caution": "Some of these results are doubtful; see the notes after them.", "structure": {"cell": {"a": 5.352, "b": 5.411, "c": 9.292, "beta": 125.06}, "sites": [["Eu", "4e", 0.2447, 0.045, 0.75], ["Zn", "2a", 0, 0, 0], ["Ni", "2d", 0.5, 0, 0.5], ["O", "4e", 0.172, 0.1887, 0.4612], ["O", "4e", 0.2751, 0.7098, 0.4619], ["O", "4e", 0.3372, 0.016, 0.26]], "relaxed_in": "r²SCAN+U (U = 2.4 eV on Ni)", "before_relaxation": {"source": "a guess, made by putting other elements into a known structure and scaling its cell", "space_group": "R-3", "cell": {"a": 5.459, "c": 12.956}, "sites": [["Eu", "6c", 0, 0, 0.2511], ["Zn", "3a", 0, 0, 0], ["Ni", "3b", 0, 0, 0.5], ["O", "18f", 0.017, 0.4421, 0.2478]]}}, "values": {"formation_energy_eV_per_atom": -2.216, "energy_above_hull_meV_per_atom": 27, "band_gap_eV": 0.43, "gap_is_direct": true, "least_direct_gap_eV": 0.43, "density_g_per_cm3": 7.9, "volume_Å3_per_atom": 11.01, "magnetic_order": "ferromagnetic", "kind_of_order_is_decided_in_this_method": false, "net_moment_μB_per_formula_unit": 12.0, "dimensions_of_bonding": 3, "is_polar": false, "nearest_neighbours_Å": {"Ni–O": 1.87, "Zn–O": 2.02, "Eu–O": 2.32}, "neighbours": {"Eu": "10 O (8 at 2.32 to 2.66 and 2 at 3.07 to 3.08 Å) [2 more O at 3.31 to 3.32 Å]", "Zn": "6 O (2 at 2.02, 2 at 2.04 and 2 at 2.05 Å) [ZnO₆ octahedron]", "Ni": "6 O (2 at 1.87 and 4 at 1.88 Å) [NiO₆ octahedron]", "O1": "1 Ni at 1.88 Å, 1 Zn at 2.05 Å (Ni–O–Zn 151°) and 3 Eu (1 at 2.32, 1 at 2.60 and 1 at 2.64 Å)", "O2": "1 Ni at 1.88 Å, 1 Zn at 2.04 Å (Ni–O–Zn 151°) and 3 Eu (1 at 2.33, 1 at 2.58 and 1 at 2.66 Å)", "O3": "1 Ni at 1.87 Å, 1 Zn at 2.02 Å (Ni–O–Zn 155°) and 4 Eu (2 at 2.32 to 2.42 and 2 at 3.07 to 3.08 Å)"}, "shortest_distances_of_other_pairs_Å": {"Eu–Zn": 3.11, "Eu–Ni": 3.11, "Eu–Eu": 3.77, "Zn–Ni": 3.8}, "lowest_mixture_of_other_formulas": [{"formula": "EuNiO3", "space_group": "Pnma", "share_of_atoms": 0.5, "formation_energy_eV_per_atom": -2.151, "structure_is_from": "the Materials Project"}, {"formula": "EuO2", "space_group": "C2/m", "share_of_atoms": 0.3, "formation_energy_eV_per_atom": -2.752, "structure_is_by_analogy": true}, {"formula": "ZnO", "space_group": "P6_3mc", "share_of_atoms": 0.2, "formation_energy_eV_per_atom": -1.71, "structure_is_from": "the Materials Project"}], "energy_above_that_mixture_meV_per_atom": 27}, "notes_on_the_results": {"notes": ["Opposed spins lay about as low or lower in the rougher runs, and that order may not have been relaxed in the structure by which parallel spins then gained, so the kind of order isn't decided.", "The crystal's relaxation began in space group R-3 with 10 atoms in the primitive cell, and didn't keep that symmetry.", "Through its 10 O, Eu shares faces with 2 Eu, 2 Zn and 2 Ni, edges with 4 Eu, 2 Zn and 2 Ni, and corners with 8 Eu. Through its 6 O, Zn shares faces with 4 Eu, edges with 4 Eu, and corners with 6 Ni. Through its 6 O, Ni shares faces with 4 Eu, edges with 4 Eu, and corners with 6 Zn.", "The formation energy is relative to distorted bcc Eu (antiferromagnetic in r²SCAN), hcp Zn, Ni's fitted energy and O₂'s fitted energy.", "Its Eu has a moment of about 6 μB, which marks it as trivalent, or nearly so. The real trivalent ion has no moment in its ground state, since its orbital moment, which is left out here, cancels its spin. r²SCAN+U also puts its one empty majority-spin 4f level at or just above the Fermi level, which closes any real gap or makes it far too narrow.", "Occupations of the d shells' natural orbitals, out of 1 for each spin, with U = 2.4 eV on Ni: Ni, majority 1.00 × 2, 0.99, 0.57, 0.56 and minority 1.00 × 3, 0.51, 0.50.", "The band gap is direct, at the zone-boundary point k = (0.5, 0.5, −0.5). Both edges of the gap belong to the majority spin. Here k is in the reciprocal axes of the conventional cell."]}, "run_times": {"relaxation_and_ground_state": ["The learned potential PET-OMat, first guess at the structure, which DFT may not use (10 atoms): 11 s on 4 vCPUs (AMD EPYC).", "r²SCAN+U single point, 13 runs (spin-polarised): from 16 s (10 atoms, 4×4×4 k-mesh) to 87 s (10 atoms, 7×7×7 k-mesh) on 4 vCPUs (Intel Xeon), summing to 7.3 min.", "r²SCAN+U single point, 15 runs (spin-polarised): from 15 s (10 atoms, 8×8×8 k-mesh) to 9.9 min (40 atoms, 128 k-points) on 16 vCPUs (Intel Xeon), summing to 24 min.", "r²SCAN+U relaxation, 8 runs (spin-polarised): from 14 s (10 atoms, 162 k-points, 7 steps) to 4.5 min (40 atoms, 128 k-points, 2 steps) on 16 vCPUs, summing to 17 min.", "r²SCAN+U search for the lowest filling of the orbitals (10 atoms, 3×3×3 k-mesh, spin-polarised, light settings): 4.0 min on 4 vCPUs (Intel Xeon).", "r²SCAN+U single point with band energies, 2 runs (20 atoms, 200 k-points, spin-polarised): 55 s (bands at 37 k-points) and 59 s (bands at 183 k-points) on 16 vCPUs (Intel Xeon).", "Together these used 12 vCPU-hours."]}}